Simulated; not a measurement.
{"formula": "LaAsO3", "space_group": "R3m", "property": "spin–orbit splittings at the band edges", "method": {"name": "r²SCAN with spin–orbit coupling", "program": "dft", "known_error": "In our tests on 11 semiconductors with no atom heavier than tellurium, r²SCAN's split-off energies were typically 5% under the measured ones (in Carrier and Wei, arXiv:cond-mat/0403409), while its gaps are usually too narrow, and its spin splittings have had only one test against measurement (Sakano et al., arXiv:1205.3005)."}, "notes": ["The bands, and so the gap, were made self-consistent with spin–orbit coupling, with no atom moved.", "Coordinates of k are in the reciprocal axes of the conventional cell.", "The remaining notes are on the crystal's structure and ground state.", "The gap in r²SCAN is typically 20 to 30% too narrow, by our tests."], "caution": "The crystal's structure or ground state is in some doubt; see the notes after the results.", "structure": {"cell": {"a": 6.46, "c": 8.37}, "sites": [["La", "3a", 0, 0, 0], ["As", "3a", 0, 0, 0.3627], ["O", "9b", 0.1987, 0.8013, 0.9142]], "relaxed_in": "r²SCAN", "starting_structure": "a calculated one from the Alexandria database"}, "values": {"r²SCAN_gap_without_the_coupling_eV": 4.4, "r²SCAN_gap_with_the_coupling_eV": 4.4, "valence_top_at": "near k = (0.31, 0.55, 0.3)", "conduction_bottom_at": "zone-boundary point k = (0.5, 0, 0.5)", "valence_spin_splitting_meV": 6, "conduction_spin_splitting_meV": 0, "conduction_spin_splitting_coefficient_α_eV_Å": 0.05}, "ground_state": {"method": "r²SCAN", "program": "dft", "energy_above_hull_meV_per_atom": 136, "magnetic_order": "none"}, "notes_on_the_results": {"notes": ["Without the coupling, neither edge is a threefold level that lies clear of the other bands, so no split-off energy is given.", "Spins at the valence edge: the band's two branches lie 6.3 meV apart. The edge is a valley away from the k-points at which time reversal makes them meet, so it has no linear coefficient.", "Spins at the conduction edge: the band's two branches lie within 1 meV of each other. Near the zone-boundary point k = (0.5, 0, 0.5) they part by 2αk, with a linear coefficient α of 0.05 eV Å roughly across [3 2 1] and next to nothing along it. The spins circle round the point at right angles to k, in Rashba's pattern. Their component along any one axis makes up at most 55% of their squared length, with each direction of k weighted by its splitting squared. The points that are equivalent to it, or nearly, have other axes, and over them all the share is 46%. Rashba's pattern makes up 86% of the spins' squared length, with the same weights.", "The remaining notes are on the crystal's structure and ground state.", "The crystal lies 136 meV per atom above another structure of this formula, one from Alexandria in space group P2_1/c.", "Another structure of this formula, one from the Materials Project in space group P2_1/m, lies 132 meV per atom below the crystal."]}, "run_times": {"this_property": ["r²SCAN+SOC single point with band energies (5 atoms, 108 k-points, with a search for the band edges over many further k-points): 8 s on 16 vCPUs (AMD EPYC)."]}}